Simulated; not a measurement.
{"formula": "NaLaEuH6", "space_group": "P3", "property": "effective masses", "method": {"name": "r²SCAN without spin–orbit coupling or phonons, as the bare bands' conductivity masses, averaged over each edge's carriers at 300 K", "program": "The DFT code and BoltzTraP2 26.3.1", "known_error": "We have no test on magnets or on bands as narrow as its holes', whose masses depend strongly on the functional, and whose real carriers often hop as small polarons."}, "notes": ["A carrier's mass is the harmonic mean over directions.", "The distance to the next band is the least at one k-point, among the states within 0.1 eV of the edge.", "A density-of-states mass is that of one band with both spins which would hold as many carriers.", "Spin–orbit coupling on its heavy atoms can change the masses markedly.", "The moments are held in their order, which a real crystal may have lost at 300 K. Another order, even of nearly the same energy, can halve or double a heavy mass.", "Values are capped at 50 mₑ. A heavier mass is only rough, and the interpolation's noise can make it far too light.", "r²SCAN puts europium's filled 4f states too high, so the holes here may be theirs where a real crystal's aren't.", "Coordinates of k are in the reciprocal axes of the conventional cell.", "The remaining notes are on the crystal's structure and ground state.", "r²SCAN can make the volume of a compound of divalent Eu 5% too small.", "r²SCAN puts europium's filled 4f states too high, so the real gap may be much wider than r²SCAN's.", "r²SCAN can choose the wrong magnetic order, or give one to a crystal that really has none."], "caution": "Some of these results are doubtful; see the notes after them.", "values": {"electron_mass_mₑ": 0.99, "electron_masses_by_direction_mₑ": {"in the ab plane": 1.2, "along c": 0.7}, "electron_density_of_states_mass_mₑ": 1.1, "effective_density_of_conduction_states_at_300_K_per_cm3": 2.9e+19, "conduction_bottom_at": "near k = (0.67, −0.33, 0.32)", "distance_to_the_next_conduction_band_of_its_spin_eV": 0.67, "distance_to_the_conduction_bottom_of_the_other_spin_eV": 0.15, "hole_mass_mₑ": "over 50", "hole_masses_by_direction_mₑ": {"in the ab plane": "over 50", "along c": "over 50"}, "hole_density_of_states_mass_mₑ": 41, "effective_density_of_valence_states_at_300_K_per_cm3": 6.6e+21, "valence_top_at": "L", "distance_to_the_next_valence_band_of_its_spin_eV": 0.0, "distance_to_the_valence_top_of_the_other_spin_eV": 2.88}, "structure": {"cell": {"a": 6.047, "c": 3.799}, "sites": [["Na", "1a", 0, 0, 0], ["La", "1b", "1/3", "2/3", 0.3459], ["Eu", "1c", "2/3", "1/3", 0.8313], ["H", "3d", 0.095, 0.4109, 0.8468], ["H", "3d", 0.3799, 0.2944, 0.331]], "relaxed_in": "r²SCAN", "starting_structure": "a calculated one, made by putting other elements into a structure from the Materials Project or the Crystallography Open Database and relaxing it with the learned potential PET-OMat"}, "ground_state": {"method": "r²SCAN", "program": "dft", "energy_above_hull_meV_per_atom": 9, "magnetic_order": "ferromagnetic"}, "notes_on_the_results": {"notes": ["The valence band comes within 0.02 eV of its top at a point near k = (0.67, −0.33, 0.32) too.", "Holes, whose edge lies at L: 160 mₑ in the ab plane and 53 along c, with a harmonic mean of 95. Their band comes within 0.02 eV of that edge at a point near k = (0.67, −0.33, 0.32), where the gap counts as direct. Their density-of-states mass, that of one band with both spins which would hold as many carriers as all their valleys do, is 41.1 mₑ. At the edge's own wavevector, the next band of its spin lies 0.01 eV lower. Among the states within 0.1 eV of the edge, that vertical distance falls to zero. The other spin's edge lies about 2.88 eV lower.", "The gap of these bands, 0.41 eV, is well under HSE06's, 1.78, so their edges may be other states than the real ones, or have other shapes."]}, "run_times": {"this_property": ["r²SCAN single point with band energies, 5 runs (9 atoms, 384 k-points, spin-polarised): from 10 s (bands at 283 k-points) to 21 s (bands at 260 k-points) on 16 vCPUs, summing to 77 s.", "r²SCAN single point with band energies (9 atoms, 384 k-points, bands at 1 k-point, spin-polarised): 18 s on 4 vCPUs (AMD EPYC).", "BoltzTraP2, band interpolation and Boltzmann transport (9 atoms, 10 bands, 605 irreducible k-points): 17 s on 4 vCPUs (Intel Xeon).", "Together these used 23 vCPU-minutes."]}}